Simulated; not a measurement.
{"formula": "CaCrFeC2", "space_group": "I-4m2", "property": "orbital make-up of the electronic states", "method": {"name": "r²SCAN, with Löwdin's projections of the states", "program": "our DFT code", "known_error": "In our tests on 61 crystals, our DFT code and VASP agreed within 0.05 eV on a centre and 1 point on a share nine times in ten, but another choice of orbitals often changes a share by 10 to 60% of itself, and typically moves a centre by 0.1 eV, or by 0.3 for an early metal's d and 0.7 for a metal's p."}, "notes": ["Our DFT code projects the states on free atoms' orbitals, made orthogonal by Löwdin's method, and our own script averages over energy, so counts and shares are approximate.", "A shell's centre is the mean energy of the middle 80% of its filled states, over all its element's atoms, and its marks are the means around their 10% and 90% points. Its count includes its share of the bonds, so a formally empty shell has one too.", "Energies are from the Fermi level, and states are counted down to −12 eV, or −17 for Cr 3d and C 2p. A shell may have gaps between its marks, so its centre is a mean and needn't be a level. Weight in a distant band can pull a mark far out, and the centre too.", "Densities of states are of both spins, and are converged to about 5%, except beside narrow peaks and in dips. Those at the Fermi level are averaged over about 0.1 eV, so beside a steep edge they take in its tail.", "The rest of the states lies in shells that aren't named, such as most elements' outer s, or in no orbital, as between the atoms. Most metals' empty p shells aren't projected on, so their neighbours' counts and shares take in part of that weight.", "The empty d shell of Ca is projected on for the shares, and not for the counts.", "The d shell of Ca is wide enough to take in part of the neighbours' states, so its weight at the Fermi level can be too high.", "The remaining notes are on the crystal's structure and ground state.", "r²SCAN puts the magnetic metals Cr, Fe and Co too low in energy beside many of their compounds, so one that has been made can seem unstable, most of all where that element is among its competing phases.", "r²SCAN can give a metal moments that are too large, or that the real one lacks, and can choose the wrong order."], "structure": {"cell": {"a": 3.502, "c": 10.18}, "sites": [["Ca", "2a", 0, 0, 0], ["Cr", "2c", 0, 0.5, 0.25], ["Fe", "2d", 0, 0.5, 0.75], ["C", "4e", 0, 0, 0.3354]], "relaxed_in": "r²SCAN", "starting_structure": "a calculated one from the Alexandria database"}, "values": {"filled_shells": {"Cr 3d": {"electrons_per_atom": 5.2, "centre_eV": -2.93, "lower_mark_eV": -7.2, "upper_mark_eV": -0.6}, "Fe 3d": {"electrons_per_atom": 6.8, "centre_eV": -2.83, "lower_mark_eV": -5.5, "upper_mark_eV": -0.7}, "C 2p": {"electrons_per_atom": 3.5, "centre_eV": -4.25, "lower_mark_eV": -5.8, "upper_mark_eV": -2.5}}, "states_at_the_fermi_level_per_eV_per_atom": 0.4, "mean_states_per_eV_per_atom_in_ranges_from_the_fermi_level": {"−1.5 to 0 eV": 0.57, "−0.3 to 0 eV": 0.48, "0 to 0.3 eV": 0.37, "0 to 1.5 eV": 0.55}, "shares_at_the_fermi_level_percent": {"Fe 3d": 38, "Cr 3d": 33, "C 2p": 13, "Ca 3d": 10, "the rest": 6}, "states_at_the_fermi_level_per_eV_per_atom_of_its_element": {"Ca 3d": 0.19, "Cr 3d": 0.66, "Fe 3d": 0.76, "C 2p": 0.13}}, "ground_state": {"method": "r²SCAN", "program": "our DFT code", "energy_above_hull_meV_per_atom": 130, "magnetic_order": "antiferromagnetic"}, "notes_on_the_results": {"notes": ["Within 1.5 eV of the Fermi level the density of states, per eV and atom and averaged over about 0.1 eV, is highest (0.79) at −1.35 eV. It stays above half of that from −2.33 to −0.03 eV, which reaches beyond those 1.5 eV. Within 1.5 eV of the Fermi level it is lowest (0.36) at +0.15 eV."]}, "run_times": {"this_property": ["Our DFT code, r²SCAN single point with density of states, 2 runs (10 atoms, 400 k-points, 2,527-point k-mesh for the density of states, spin-polarised): 53 to 59 s each on 16 vCPUs (AMD EPYC).", "Of these, the runs added for the analysis of the shells (methods run: r²SCAN) used 14 vCPU-minutes.", "Of these, the runs added for the analysis of the Fermi level (methods run: r²SCAN) used 16 vCPU-minutes.", "A calculation may also rest on runs that weren't added for it."]}}